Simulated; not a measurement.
{"formula": "C9H8N4", "space_group": "P2_1", "property": "band gap", "method": {"name": "HSE06, without phonons or spin–orbit coupling, but for the values that name the coupling", "program": "dft", "known_error": ""}, "notes": ["HSE06's band edges were sought on its k-mesh, at points where the ground state's bands lie at or near their edges, and where its own levels pointed to a narrower gap. So a place that symmetry doesn't fix is usually taken from those bands, and is only rough.", "Coordinates of k are in the reciprocal axes of the conventional cell."], "values": {"band_gap_eV": 2.86, "gap_type": "indirect", "valence_top_at": "zone-boundary point k = (0.5, 0.5, 0)", "conduction_bottom_at": "near k = (0.2, 0, 0.2)", "least_direct_gap_eV": 2.99, "least_direct_gap_at": "near k = (0.02, 0.45, 0.08)", "band_gap_with_spin_orbit_eV": 2.86}, "structure": {"cell": {"a": 7.204, "b": 4.437, "c": 12.685, "beta": 103.86}, "sites": [["C", "2a", 0.0277, 0, 0.3267], ["C", "2a", 0.0757, 0.9076, 0.8349], ["C", "2a", 0.0901, 0.7911, 0.4111], ["C", "2a", 0.1287, 0.1246, 0.9212], ["C", "2a", 0.1521, 0.0814, 0.2594], ["C", "2a", 0.199, 0.8211, 0.767], ["C", "2a", 0.2701, 0.6676, 0.4287], ["C", "2a", 0.3349, 0.948, 0.2778], ["C", "2a", 0.3922, 0.7451, 0.3612], ["H", "2a", -0.0067, 0.7316, 0.4613], ["H", "2a", 0.0224, 0.1758, 0.967], ["H", "2a", 0.2553, 0.4277, 0.0847], ["H", "2a", 0.3394, 0.9247, 0.7795], ["H", "2a", 0.3181, 0.5106, 0.495], ["H", "2a", 0.4282, 1.0099, 0.2256], ["H", "2a", 0.4684, 0.5279, 0.0465], ["H", "2a", 0.4671, 0.1429, 0.6245], ["N", "2a", 0.0967, 0.286, 0.1788], ["N", "2a", 0.1506, 0.6231, 0.6893], ["N", "2a", 0.2949, 0.2538, 0.9441], ["N", "2a", 0.3324, 0.4469, 0.0263]], "relaxed_in": "r²SCAN+rVV10", "starting_structure": "a measured one from the Crystallography Open Database"}, "ground_state": {"method": "r²SCAN+rVV10", "program": "dft", "energy_above_hull_meV_per_atom": 244, "band_gap_eV": 2.17, "magnetic_order": "none"}, "notes_on_the_results": {"notes": ["Spin–orbit coupling doesn't change the gap in r²SCAN on this structure, and so is taken not to change HSE06's."]}, "run_times": {"this_property": ["HSE06 single point with band energies (42 atoms, 30 k-points, bands at 10 k-points): 83 s on 16 vCPUs (Intel Xeon).", "r²SCAN single point (42 atoms, 30 k-points): 25 s on 4 vCPUs (Intel Xeon).", "r²SCAN single point (42 atoms, 100 k-points): 14 s on 16 vCPUs (Intel Xeon).", "r²SCAN single point with band energies, 3 runs (42 atoms, 30 k-points): from 14 s (bands at 10 k-points) to 30 s (bands at 54 k-points) on 16 vCPUs (Intel Xeon), summing to 68 s.", "r²SCAN+SOC single point with band energies (42 atoms, 30 k-points, with a search for the band edges over many further k-points): 2.9 min on 16 vCPUs (Intel Xeon).", "Together these used 92 vCPU-minutes.", "Of these, the runs added for a study of the band edges with spin–orbit coupling (methods run: r²SCAN, r²SCAN+SOC) used 70 vCPU-minutes.", "A calculation may also rest on runs that weren't added for it."]}}